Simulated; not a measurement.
{"formula": "NaPbIn2I6", "space_group": "R3", "property": "Bader charges", "method": {"name": "r²SCAN+rVV10, with Bader's analysis of the density", "program": "our DFT code", "known_error": "In our tests on over 100 crystals, our DFT code's and VASP's mean charges of an element differed by 0.01 e in the median, and by about 0.3 e at most, in perchlorates, where our DFT code's match a calculation with all the electrons."}, "notes": ["Sites are numbered by element in the order of the structure's list, and are given only where an element's atoms differ by 0.05 e or more.", "A Bader charge is not an oxidation state: in a salt it's usually smaller, and in an alloy it also counts how the atoms share the space.", "Our own script averages the atoms' charges, and gives any maximum of the density on a bond between two like atoms of a non-metal or metalloid to those atoms.", "Electrons between the atoms, as in an electride, count as an atom's unless the density has a maximum there.", "The values leave out spin–orbit coupling."], "caution": "The crystal's structure or ground state is in some doubt; see the notes after the results.", "values": {"mean_charges_e": {"Na": 0.87, "Pb": 1.02, "In": 0.76, "I": -0.57}, "charges_of_unlike_sites_e": {"In1": 0.83, "In2": 0.7}, "mean_basin_volumes_Å3": {"Na": 10.5, "Pb": 27.4, "In": 25.7, "I": 51.7}}, "structure": {"cell": {"a": 7.878, "c": 22.626}, "sites": [["Na", "3a", 0, 0, 0], ["Pb", "3a", 0, 0, 0.5013], ["In", "3a", 0, 0, 0.3207], ["In", "3a", 0, 0, 0.8193], ["I", "9b", 0.0155, 0.6644, 0.0735], ["I", "9b", 0.0026, 0.3442, 0.5774]], "relaxed_in": "r²SCAN+rVV10", "starting_structure": "a calculated one from the Alexandria database"}, "ground_state": {"method": "r²SCAN+rVV10", "program": "our DFT code", "energy_above_hull_meV_per_atom": 81, "magnetic_order": "none"}, "notes_on_the_results": {"notes": ["The remaining notes are on the crystal's structure and ground state.", "In our runs, under 1% of the halogen-rich crystals that began from a measured structure were metals without moments. So the real crystal may distort, split its valences or take moments, and have a gap, though HSE06 seldom opened one in such a metal's own structure."]}, "run_times": {"this_property": ["Our DFT code, r²SCAN+rVV10 single point with Bader charges (10 atoms, 245 k-points): 29 s on 16 vCPUs (Intel Xeon)."]}}